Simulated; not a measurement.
{"material": "A free film of brookite (Pbca) TiO2 with (100) faces, 6 layers of cations thick, at its crystal's own lattice, with 1 × (H2O taken up) on each face of the cell", "series": ["A free film of brookite (Pbca) TiO2 with (100) faces, 6 layers of cations thick, at its crystal's own lattice, with both faces ended alike. What changes is the ending.", "A free film of brookite (Pbca) TiO2 with (100) faces, 6 layers of cations thick, at its crystal's own lattice, with n × (H2O taken up) on each face of the cell. What changes is the number n."], "method": "Plane-wave PAW DFT in VASP 6.6.1, with static nuclei and a 600 eV cutoff, on a neutral periodic film of Ti12O26H4 with 14 Å of vacuum and a dipole correction. It was cut from the crystal's r²SCAN+rVV10 structure (indexed on a cell of 9.167, 5.441 and 5.123 Å at 90.0°, 90.0° and 90.0°), with a face of 5.123 × 5.441 Å at 90.0°. Energies are on a 2×2 k-mesh that is shifted off Γ. Levels are on a 2×2 one with Γ, which can miss a band's edge, and so are HSE06's energies, as differences from r²SCAN+rVV10's. One-shot HSE06 is HSE06's energy and levels on r²SCAN+rVV10's orbitals, without self-consistency. There is no vibrational energy, substrate or electrode. The learned potential PET-MAD, with an electrostatic term of ours, relaxed 954 arrangements of a face on 3 cuts of the crystal, with the inside held, and then 76 whole films. With its steps, r²SCAN+rVV10 relaxed 5 structures, and this is the lowest that keeps the phase. The others ended +0.07, +0.14, +0.14 and +0.23 eV from it. No larger cell was searched, and no other phase unless the film fell into it. Every atom was free, with no symmetry. The other functionals' values are single points on that structure and on its crystal's. By our own marks, a film keeps its phase if at most a twentieth of its middle layers' bonds break, as few are new, and as vectors they lie within 0.35 Å of the crystal's on average. A bond that moves by over 1.2 Å counts as broken.", "known_errors": ["r²SCAN+rVV10's adsorption energies of water, with no vibrations, against 10 heats measured on oxides' powders: 39% off on average (our mark is 25%), and 10 are too large in size; the changes between them are 59% off (mark 50%), and 26 of 33 go the right way. This missed our marks.", "r²SCAN+rVV10's adsorption energies of water and ammonia, with no vibrations, against 6 from thermal desorption off single faces of TiO2 and MgO: 24% off on average (our mark is 25%), and 5 are too large in size; the changes between them are 40% off (mark 50%), and 6 of 6 go the right way. This met our marks.", "r²SCAN+rVV10's surface energies with water, against 7 measured on powders: 62% off on average (our mark is 25%), and 0 are too large in size; the changes between them are 92% off (mark 50%), and 13 of 17 go the right way. This missed our marks.", "The crystals' ionisation energies in HSE06, one-shot or self-consistent, against 9 from photoemission on oxides and GaN: 7% off on average (our mark is 10%), and 3 are too large in size; the changes between them are 71% off (mark 50%), and 24 of 27 go the right way. This missed our marks.", "A search with twice the effort, from another seed, found a lower form, by over 0.02 J/m², in 3 of 34 films with an ending or moved ions that keep their phase. The largest gain was 0.09 J/m², or 8% of their mean surface energy.", "The records give the forms so found, but a film with no such start may have missed as much.", "With hydrogen on the faces, the levels depend on which of several nearly tied arrangements is lowest. In 33 of our first 94 watered films with several forms, those within 0.1 eV of each other differed by over 0.5 eV in the vacuum's step, and by up to 1.9 eV, or 30% of an ionisation energy.", "In PBEsol, Quantum ESPRESSO's energies for each area differ from VASP's by 1.1% on average, in 82 of our bare films.", "On average over the 83 of our bare TiO2 films that had both, one-shot HSE06 differs from self-consistent HSE06 by 1.2% in the energy for each area, -0.04 eV (-0.4%) in the ionisation energy and +0.40 eV (+10.1%) in the gap.", "All these functionals put the anatase, brookite and α-PbO₂-type crystals under rutile, but calorimetry has the first two 27 and 7 meV per cation over it (Ranade et al., 2002), so comparisons of TiO2's phases are biased against rutile."], "thickness_at_the_crystal's_density_nm": 1.38, "r²SCAN+rVV10_phase": "Of the 36 bonds that its middle has as cut, it has broken 0, and it has made 0 new. As vectors they lie 0.08 Å from the crystal's. The coordination there is 5.8. So it keeps its phase.", "energies": {"about": "The film's energy over that of its crystal and the gases, for the area of its two faces, so it's their mean. The cell takes up 2 H2O, as free molecules at 0 K.", "surface_energy_J_per_m2": {"r²SCAN+rVV10": 0.521, "r²SCAN": 0.391, "PBEsol": 0.264, "LDA": 0.236, "one-shot HSE06": 0.327, "HSE06": 0.331, "spread_as_percent_of_the_main_value": 55}, "the_compound's_usual_phase": "rutile (P4₂/mnm)", "the_film's_energy_over_that_phase's_crystal_and_the_gases_meV_per_cation": {"r²SCAN+rVV10": 135.3, "r²SCAN": 84.6, "PBEsol": 34.7, "LDA": 36.7, "one-shot HSE06": 52.2, "HSE06": 54.4}, "its_own_crystal's_part_of_that_meV_per_cation": {"r²SCAN+rVV10": -15.8, "r²SCAN": -28.7, "PBEsol": -41.9, "LDA": -31.7, "one-shot HSE06": -42.7, "HSE06": -41.7}, "coverage": "3.59 × (H2O taken up) per nm²", "energy_of_the_change_from_the_bare_film_eV": {"for": "each (H2O taken up)", "r²SCAN+rVV10": -1.482, "r²SCAN": -1.326, "PBEsol": -1.296, "LDA": -1.695, "one-shot HSE06": -1.125, "HSE06": -1.134, "methods_agree_on_the_sign": "yes"}}, "r²SCAN+rVV10_stress": {"about": "The film's stress beyond its crystal's, as the mean of its two faces. It's positive where a face would shrink, and x is along the cell's first axis.", "surface_stress_N_per_m": {"xx": -3.21, "yy": -0.51, "xy": 0.35}}, "levels_eV": {"the_top's_vacuum_over_the_bottom's": {"r²SCAN+rVV10": 0.0, "r²SCAN": 0.0, "PBEsol": 0.0, "LDA": 0.0, "HSE06": 0.0}, "about_the_edges": "Against the vacuum beside each face. The film's own edges are its last filled and first empty levels, wherever in the film they lie. The crystal's edges are those of the bulk, placed by the mean potential at the middle layers' cations, so they leave out surface states and confinement.", "the_film's_own_edges": {"r²SCAN+rVV10": {"top": {"ionisation_energy": 7.5, "electron_affinity": 4.79}, "bottom": {"ionisation_energy": 7.5, "electron_affinity": 4.8}, "gap": 2.71}, "one-shot HSE06": {"top": {"ionisation_energy": 8.2, "electron_affinity": 3.95}, "bottom": {"ionisation_energy": 8.2, "electron_affinity": 3.95}, "gap": 4.25}, "HSE06": {"top": {"ionisation_energy": 8.25, "electron_affinity": 4.39}, "bottom": {"ionisation_energy": 8.25, "electron_affinity": 4.39}, "gap": 3.86}}, "the_crystal's_edges": {"r²SCAN+rVV10": {"top": {"ionisation_energy": 7.43, "electron_affinity": 4.72}, "bottom": {"ionisation_energy": 7.44, "electron_affinity": 4.72}, "gap": 2.72}, "one-shot HSE06": {"top": {"ionisation_energy": 8.14, "electron_affinity": 3.9}, "bottom": {"ionisation_energy": 8.15, "electron_affinity": 3.9}, "gap": 4.25}, "HSE06": {"top": {"ionisation_energy": 8.19, "electron_affinity": 4.33}, "bottom": {"ionisation_energy": 8.19, "electron_affinity": 4.33}, "gap": 3.86}}, "change_in_the_crystal's_ionisation_energy_from_the_bare_film_as_the_faces'_mean": {"r²SCAN+rVV10": -0.57, "one-shot HSE06": -0.58, "HSE06": -0.59, "methods_agree_on_the_sign": "yes"}}, "r²SCAN+rVV10_structure": {"about": "Coordinations are Hoppe's effective ones, with their weighted bond lengths. An anion's charge is Bader's, with its hydrogens'. A face's anions are those down to 1.2 Å under its outer layer of cations.", "space_group_within_0.05_A": "P-1", "its_cut_leaves_two_like_faces": true, "the_crystal": {"coordination": 5.8, "bond_A": 1.943, "bader_charge_e": 2.35, "anions": ["16 O on 3 cations at 1.96 Å, -1.18 e"]}, "layers_of_cations_from_the_top": {"coordination": [4.8, 5.9, 5.8, 5.8, 5.9, 4.8], "bond_A": [1.892, 1.941, 1.944, 1.944, 1.941, 1.892], "bader_charge_e": [2.27, 2.35, 2.35, 2.35, 2.35, 2.27]}, "spacings_between_them_A": [2.31, 2.218, 2.346, 2.218, 2.31], "their_changes_from_the_crystal's_percent": [-2.3, 0.0, -0.8, 0.0, -2.3], "each_face's_anions_and_any_foreign_ones_inside": {"top": ["2 O on 2 cations at 1.86 Å, -1.12 e", "4 O on 3 cations at 1.95 Å, -1.17 e", "1 OH2 on 1 cation at 2.12 Å, +0.04 e"], "bottom": ["2 O on 2 cations at 1.86 Å, -1.12 e", "4 O on 3 cations at 1.95 Å, -1.17 e", "1 OH2 on 1 cation at 2.12 Å, +0.04 e"]}, "cell_A": [[5.123, 0.0, 0.0], [0.0, 5.441, 0.0], [0.0, 0.0, 28.5]], "fractional_positions": {"H": "0.7733 0.4271 0.7545; 0.9605 0.1981 0.7440; 0.0384 0.8018 0.2559; 0.2256 0.5728 0.2455", "O": "0.9534 0.3780 0.7488; 0.4545 0.6412 0.7352; 0.9448 0.8778 0.7330; 0.3033 0.8497 0.6615; 0.8101 0.6437 0.6597; 0.6745 0.1523 0.6593; 0.1790 0.3503 0.6585; 0.0352 0.1073 0.5865; 0.5376 0.3869 0.5861; 0.5355 0.8892 0.5741; 0.0355 0.6066 0.5735; 0.1845 0.8512 0.5029; 0.6837 0.6485 0.5029; 0.3152 0.3513 0.4972; 0.8144 0.1486 0.4971; 0.9635 0.3933 0.4265; 0.4634 0.1107 0.4259; 0.4612 0.6131 0.4140; 0.9636 0.8925 0.4135; 0.8199 0.6496 0.3416; 0.3244 0.8476 0.3407; 0.1888 0.3562 0.3403; 0.6956 0.1502 0.3386; 0.0541 0.1222 0.2670; 0.5444 0.3588 0.2649; 0.0455 0.6219 0.2512", "Ti": "0.1511 0.6276 0.7039; 0.6534 0.8573 0.6961; 0.3626 0.1120 0.6207; 0.8699 0.3824 0.6173; 0.3619 0.6034 0.5419; 0.8553 0.8959 0.5405; 0.1436 0.1039 0.4596; 0.6370 0.3964 0.4582; 0.1290 0.6175 0.3828; 0.6363 0.8879 0.3793; 0.3455 0.1426 0.3039; 0.8478 0.3724 0.2961"}}, "run_times": ["a crystal's r²SCAN+rVV10 relaxation in VASP, with steps from PET-MAD (24 atoms): 976 s on 16 vCPUs (Intel Xeon).", "a search of the faces with the learned potential PET-MAD, 7 runs (36 to 42 atoms): 179 to 414 s each on 16 vCPUs (AMD EPYC, Intel Xeon).", "a film's r²SCAN+rVV10 relaxation in VASP, with steps from PET-MAD, 6 runs (36 to 42 atoms): 584 to 1,488 s each on 16 vCPUs (AMD EPYC, Intel Xeon).", "relaxations with the learned potential PET-MAD, 3 runs (36 to 42 atoms): 15 to 31 s each on 8 vCPUs (AMD EPYC).", "a film's single points in VASP, in r²SCAN+rVV10, r²SCAN, PBEsol and the LDA, with Bader's charges by critic2, 2 runs (36 to 42 atoms): 564 to 712 s each on 16 vCPUs (Intel Xeon).", "a film's one-shot HSE06 single point in VASP, after one in r²SCAN+rVV10, 2 runs (36 to 42 atoms): 364 to 527 s each on 16 vCPUs (AMD EPYC).", "a film's HSE06 single point in VASP, after one in r²SCAN+rVV10, 2 runs (36 to 42 atoms): 2,184 to 2,812 s each on 32 vCPUs (AMD EPYC).", "a crystal's single points in VASP, in r²SCAN+rVV10, r²SCAN, PBEsol and the LDA, with Bader's charges by critic2, 2 runs (6 to 24 atoms): 170 to 459 s each on 8 vCPUs (AMD EPYC).", "a crystal's one-shot HSE06 single point in VASP, after one in r²SCAN+rVV10, 2 runs (24 atoms): 167 to 318 s each on 16 vCPUs (AMD EPYC).", "a crystal's HSE06 single point in VASP, after one in r²SCAN+rVV10, 3 runs (6 to 24 atoms): 2,179 to 6,388 s each on 32 vCPUs (AMD EPYC).", "a crystal's single points in VASP, in r²SCAN+rVV10, r²SCAN, PBEsol and the LDA, with Bader's charges by critic2 (24 atoms): 640 s on 16 vCPUs (AMD EPYC).", "a crystal's r²SCAN+rVV10 relaxation in VASP, with steps from PET-MAD (6 atoms): 218 s on 8 vCPUs (AMD EPYC).", "a crystal's one-shot HSE06 single point in VASP, after one in r²SCAN+rVV10 (6 atoms): 351 s on 8 vCPUs (AMD EPYC).", "a molecule's r²SCAN+rVV10 relaxation in VASP, and its single points in the other functionals (3 atoms): 457 s on 16 vCPUs (AMD EPYC)."]}